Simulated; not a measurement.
{"formula": "Na3Ce2PaSe6", "space_group": "C2/m", "property": "band gap", "method": {"name": "HSE06, without phonons or spin–orbit coupling", "program": "dft", "known_error": "In our tests HSE06 left no gap in two magnets that are measured to have one of about 1 eV or more."}, "notes": ["The calculation keeps the crystal's symmetry, so it could miss a gap that needs orbitals or charges to order, or atoms to pair.", "The remaining notes are on the crystal's structure and ground state.", "Few compounds of Pa have been made, so a missing competing phase is likelier than usual.", "r²SCAN leaves the 4f electron of trivalent Ce at the Fermi level, which can make an insulator a metal. A partly filled 4f shell has several states in r²SCAN, and a calculation can end in one that is up to 0.1 eV per atom above the lowest.", "A partly filled 5f shell has several states in r²SCAN, and a calculation can end in one that is up to 0.1 eV per atom above the lowest, with another gap and another ranking of the magnetic orders.", "r²SCAN puts the filled 5f levels of protactinium too high and the empty ones too low, which can close a gap.", "r²SCAN+rVV10 can give a metal moments that are too large, or that the real one lacks, and can choose the wrong order."], "caution": "The crystal's structure or ground state is in some doubt; see the notes after the results.", "structure": {"cell": {"a": 7.372, "b": 12.761, "c": 7.309, "beta": 109.71}, "sites": [["Na", "2a", 0, 0, 0], ["Na", "4g", 0, 0.3322, 0], ["Ce", "4h", 0, 0.1679, 0.5], ["Pa", "2d", 0, 0.5, 0.5], ["Se", "4i", 0.2538, 0, 0.7395], ["Se", "8j", 0.2439, 0.3381, 0.7429]], "relaxed_in": "r²SCAN+rVV10", "starting_structure": "a calculated one from the Alexandria database"}, "values": {"band_gap_eV": 0.0}, "ground_state": {"method": "r²SCAN+rVV10", "program": "dft", "energy_above_hull_meV_per_atom": 24, "band_gap_eV": 0.0, "band_gap_with_spin_orbit_eV": 0.0, "magnetic_order": "antiferromagnetic"}, "notes_on_the_results": {"notes": ["The remaining notes are on the crystal's structure and ground state.", "The ground state's moments on protactinium are the spins alone, without the orbital moments that spin–orbit coupling brings. The real moments on protactinium, and their order, may be quite different, or they may vanish.", "Spin–orbit coupling takes the ground state's density of states at the Fermi level from 0.52 to 0.99 per eV per atom. So large a change may come from a sharp peak, and is then unreliable."]}, "run_times": {"this_property": ["HSE06 single point with band energies, 2 runs (24 atoms, 24 k-points, bands at 7 k-points, spin-polarised): 40 min to 4.6 h each on 32 vCPUs (Intel Xeon).", "PBEsol+U single point, 3 runs (24 atoms, 4 k-points, spin-polarised): 33 s to 16 min each on 4 vCPUs (Intel Xeon), summing to 24 min.", "PBEsol+U search for the lowest filling of the orbitals (24 atoms, 4 k-points, spin-polarised, light settings): 3.4 min on 4 vCPUs (Intel Xeon).", "Together these used 172 vCPU-hours."]}}